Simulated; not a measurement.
{"formula": "CuCl", "space_group": "F-43m", "property": "relaxed structure and ground state", "method": {"name": "r²SCAN+rVV10", "program": "dft", "in_general": "The crystal is relaxed with density functional theory in a plane-wave PAW code, using r²SCAN+rVV10, with spin. That is r²SCAN, a meta-GGA functional, with the nonlocal rVV10 term for dispersion forces. DFT starts from a learned potential's guess (PET-MAD or PET-OMat) where that lies near the starting structure, and from the starting structure too where the guess goes far. A few collinear magnetic orders are tried wherever a moment survives, and the relaxation keeps the starting symmetry unless such an order lowers it. All this is at 0 K, for perfectly ordered crystals, without zero-point energy, spin–orbit coupling or a Hubbard U.", "caveats": ["r²SCAN binds monovalent Cu in halides too weakly against divalent Cu and the metal, by 0.3 to 0.5 eV for each Cu atom in our tests against measurement. So it makes the real CuCl, CuBr and CuI unstable, and halides with less Cu too stable."]}, "notes": ["r²SCAN binds monovalent Cu in halides too weakly against divalent Cu and the metal, by 0.3 to 0.5 eV for each Cu atom in our tests against measurement. So it makes the real CuCl, CuBr and CuI unstable, and halides with less Cu too stable."], "values": {"volume_Å3_per_atom": 18.86, "density_g_per_cm3": 4.36, "formation_energy_eV_per_atom": -0.58, "cohesive_energy_eV_per_atom": 3.3, "band_gap_eV": 0.95, "least_direct_gap_eV": 0.95, "magnetic_order": "none"}, "structure": {"cell": {"a": 5.324}, "sites": [["Cu", "4a", 0, 0, 0], ["Cl", "4c", 0.25, 0.25, 0.25]], "relaxed_in": "r²SCAN+rVV10", "starting_structure": "a measured one from the Crystallography Open Database", "before_relaxation": {"space_group": "F-43m", "cell": {"a": 5.42}, "sites": [["Cu", "4a", 0, 0, 0], ["Cl", "4c", 0.25, 0.25, 0.25]]}}, "measured": ["Measured at an unlisted temperature: a = 5.420 Å (Hull and Keen, Physical Review B, 1994; COD 9013925). The relaxed volume is 5.2% smaller."], "notes_on_the_results": {"notes": ["Relaxed CuCl: space group F-43m, 2 atoms in the primitive cell, 18.86 Å³ per atom, 4.36 g/cm³", "Neighbours: Cu has 4 Cl at 2.31 Å [CuCl₄ tetrahedron]. Cl has 4 Cu at 2.31 Å. The shortest Cu–Cu distance is 3.76 Å.", "Formation energy: −0.580 eV per atom, from fcc Cu (space group Fm-3m) and Cl₂ molecules.", "Magnetism: no moments. No lower state came from starting with parallel or opposed spins.", "Band gap (r²SCAN+rVV10): 0.95 eV, direct, at Γ."]}, "run_times": {"this_calculation": ["r²SCAN+rVV10 single point, 6 runs: from 2 s (2 atoms, 8×8×8 k-mesh, light settings) to 23 s (4 atoms, 256 k-points, spin-polarised, light settings) on 4 vCPUs, summing to 39 s.", "r²SCAN+rVV10 relaxation (2 atoms, 8×8×8 k-mesh, 4 steps): 6 s on 4 vCPUs (Intel Xeon).", "r²SCAN+rVV10 single point with band energies, 2 runs (2 atoms, 8×8×8 k-mesh): 2 s (bands at 2 k-points) and 3 s (bands at 108 k-points) on 4 vCPUs (Intel Xeon).", "Together these used 3.3 vCPU-minutes."]}}